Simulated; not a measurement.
{"title": "A matched pair for the selective deposition of HfO₂: HfCp₂Cl₂, with no inhibitor, on TiSi₂(001) and on SiO₂", "precursor": "HfCp₂Cl₂ [dichlorobis(cyclopentadienyl)hafnium]", "series": ["Selective deposition: HfCp₂Cl₂ [dichlorobis(cyclopentadienyl)hafnium], with no inhibitor, on two surfaces. The first is each member in turn, and the second is amorphous SiO₂ with 4.1 OH per nm²", "Selective deposition: each precursor, with no inhibitor, on two surfaces. The first is bare C54-TiSi₂(001), and the second is amorphous SiO₂ with 4.1 OH per nm²"], "method": "Plane-wave PAW DFT, on periodic slabs. Learned potentials quenched any glass and proposed the poses and paths, and r²SCAN+rVV10 refined the lowest, so it gives the structures, bond lengths and charges. The other functionals' energies are single points on those structures, with hybrids only where the slab has a gap. A lower pose or path may exist, and only a few sorts of first reaction were searched.", "known_errors": "Such calculations failed our test of whether they predict a measured selectivity. A kinetic rule, which we fixed beforehand, turned their energies into a call of growth on one surface, on the other, or with no selectivity. It was right for 22 of 50 published cases (44%), where always saying “no selectivity” is right for 25. Of the 25 selective cases it got 6 and had 3 backwards, and it called 9 of the other 25 selective. Where all the functionals agreed it was right for 19 of 38. On 24 further cases it got 11, as does that same guess. This tests the slabs, the energies and that rule together, and says nothing of any one energy's accuracy. The simpler comparisons of rates that are given here weren't tested themselves, and neither they nor the methods' agreement should be read as a forecast of whether or where a film grows. Each surface is one small, ideal patch, which is taken to stay as it is. A rate is that of the most reactive site that was found, however scarce, so a face with few such sites can seem as reactive as one with many. Steps, grain boundaries, dirt, later reactions, the precursor's decomposition in the gas and the growth of nuclei are left out, so a ratio of first steps' rates isn't a film's selectivity. This method's transition states missed our check against measurements: r²SCAN+rVV10 put 18 of 19, mostly of small molecules on silicon and metals, lower against the gas than experiments do, and was off by 0.38 eV on average (76% of their mean size, or 3.7 decades in a rate at 250 °C), and rev-vdW-DF2 by 0.30 eV (59%). A second check judged r²SCAN+rVV10's mean errors by pass marks that we fixed beforehand. Its measurements are mostly of small molecules, and its desorptions mostly of weakly bound ones, near 200 K. The 55 free-energy barriers to desorption from metals were 22% off, mostly too high, which passes, but is no better than guessing one value for all (rev-vdW-DF2 was 30% off, mostly too low, and misses). Without Au and Ag r²SCAN+rVV10's error is 32%, which would miss. The 31 on bare oxides and graphite were 18% off, which passes (rev-vdW-DF2 was 29% off, and misses). The 20 prefactors of desorption were 1.5 decades off, mostly too high, which only just passes, but is no better than guessing one value for all. The 16 free-energy barriers to a first reaction on metals were 26% off, mostly too low, which misses (rev-vdW-DF2 was 26% off, mostly too low, and misses). The 14 free-energy barriers to a layer's decomposition on metals were 51% off, mostly too high, which misses, and is no better than guessing one value for all (rev-vdW-DF2 was 50% off, and misses). The worst was four times too high, in a perfect layer that left its fragments no free site, and 3 more layers gave no value. The 10 chances that a precursor reacts at a collision were 4.2 decades off, too high in 8, which misses, and is no better than guessing one value for all (rev-vdW-DF2 was 4.0 decades off, too high in 8, and misses). About half of those references are our estimates from the dose that saturates a face, whereas the calculation is for its best site. The 12 chances that H₂ or CH₄ reacts at a collision with a metal were 1.6 decades off, too high in 12, which passes (rev-vdW-DF2 was 1.0 decades off, too high in 10, and passes). The 43 full layers' densities were 27% off, which misses. On metals the outcome was right for 42 of 43 molecules that react on heating, and 18 of 27 that leave whole, which misses. Another 5 of its slowest cases hadn't ended. No rate was checked for a precursor of Mo, Ru or Hf, on a native oxide, or for any precursor on a layer. The TiSi₂(001) slab isn't in its lowest form. The values here count from the slab as it was prepared, unless they say otherwise. We didn't test whether a state has taken a lower form. The SiO₂ slab isn't in its lowest form. The values here count from the slab as it was prepared, unless they say otherwise.", "definitions": "Energies are electronic ones, in eV, with no zero-point term. A binding energy, a top and a reaction energy count from the surface and the molecule apart, and are negative where they lie lower. A reaction's top is its highest saddle, or what stands in for one, and its products may lie higher still. Its barrier is that top above the whole molecule's bound state, as it's given. No barrier was searched between that state and the gas or a path's start, so the desorption barrier is taken as the binding's size. A reaction's values are those of the site where its path was followed, and its product may lie lower at another. A table of the fastest reaction's rates takes each method's own fastest at each temperature. A star marks what is bound to the surface, and ·H a molecule or ligand that has taken up a hydrogen.", "rates": {"about": "Rates are by transition-state theory, from each named method's energies on r²SCAN+rVV10's structures, with a value for each temperature. The spread is the range of the methods' logarithms. rev-vdW-DF2 and optB88-vdW are close kin, so their agreement shows little. Gases are ideal, with their translation, rigid rotation, symmetry number and spin. Calculated vibrations are r²SCAN+rVV10's harmonic ones, of the whole molecule and of the surface's light atoms that it engages. A small imaginary one counts as real, and any under 50 cm⁻¹ is raised to that. Estimated vibrations come from a rule of ours, which turns a gas's rigid motions into soft vibrations and is fitted to calculated ones, so their prefactors are only typical ones. On 919 calculated states, most of them outside that fit, it misses the free energy's thermal part by 12% on average (about 13-fold in a rate at 280 °C), and by far more with bulky ligands, so it's shifted to match a like calculated state where there is one. Every site is taken to cover 0.2 nm², to match the calculated one, to ignore its neighbours and to trap each molecule that strikes it while it's empty. Desorption follows from that by detailed balance. “At once” marks a constant over kT/h, about 10¹³ s⁻¹, where this theory fails and no spread is given. A reaction's rate is how fast an unreacted site is converted for good, if that were its only reaction. A product can fall back until its by-product leaves, or until a further step uses it up, which is assumed to take a second. Only the time that a site spends unreacted is counted, so a rate can exceed that step's. The rate includes the wait for a molecule, so it can't exceed the collisions, and methods that all reach that limit may still differ on the barrier. Tunnelling, other conformers and a weakly bound molecule's free gliding are left out, so the spread isn't the whole error. These are single steps on an ideal face, and not rates of growth.", "celsius": [150, 250, 350], "pressures_Pa": {"precursor": 10}}, "surfaces": {"TiSi₂(001)": {"is": "bare C54-TiSi₂(001)", "note": "This four-layer slab takes a slight (2×1) distortion, which is calculated and not a measured one.", "work_function_eV": {"r²SCAN+rVV10": 3.84}}, "SiO₂": {"is": "amorphous SiO₂ with 4.1 OH per nm²", "note": "This is one patch of 1.5 nm² of one glass, whose sites differ from each other and from other patches'. It has strained small rings, and hollows about 5 Å deep.", "its_form_here": "These are the values of another form of the surface, 0.02 eV below the prepared one in r²SCAN+rVV10, to which it relaxed once a molecule was taken off.", "slab's_band_edges_from_the_vacuum_eV": {"r²SCAN+rVV10": {"highest_filled": -7.93, "lowest_empty": -1.73}, "HSE06-D3(BJ)": {"highest_filled": -8.87, "lowest_empty": -1.55}}}}, "precursor_on_the_clean_surfaces": {"TiSi₂(001)": {"cell": "1.57 nm², 96 atoms before the gas, 3×3 k-points and 510 eV", "doubts": ["Some of these results are doubtful; see the notes after them."], "whole_molecule": {"held_by": "2 bonds between its Hf and the face's Si, 2 bonds between its Cl and the face's Ti and 1 bond between its C and the face's Ti", "shortest_distances_Å": {"its Hf to the face's Si": 2.61, "its Cl to the face's Ti": 2.38, "its C to the face's Ti": 2.36}, "its_most_stretched_bond": "Hf–C, by 79%", "bader_charge_of_the_bound_molecule_e": -0.62, "binding_energy_eV": {"r²SCAN+rVV10": -2.38, "rev-vdW-DF2": -2.32, "optB88-vdW": -2.37, "spread": "0.06 eV (3%)"}, "vibrations": "calculated", "desorption": {"log10_prefactor_per_second_at_250_C": 18.1, "log10_rate_constant_per_second": {"r²SCAN+rVV10": [-9.7, -4.3, -0.8], "rev-vdW-DF2": [-9.0, -3.8, -0.3], "optB88-vdW": [-9.6, -4.3, -0.7], "spread": [0.7, 0.5, 0.5]}}}, "fastest_reaction_by_r²SCAN+rVV10_at_250_C": {"equation": "HfCp₂Cl₂ → Hf(C₅H₅)Cl₂* + C₅H₅*, with further changes of bonds", "doubts": ["Some of these results are doubtful; see the notes after them."], "sort": "scission of its Hf–C₅H₅ bond", "lengths_at_its_top_Å": {"Hf–C, parting": 3.7}, "bader_charge_of_the_gas's_atoms_at_its_end_e": -0.73, "barrier_eV": "Its top lies below the bound state that is given.", "reaction_energy_eV": {"r²SCAN+rVV10": -3.03, "rev-vdW-DF2": -3.0, "optB88-vdW": -3.01, "spread": "0.03 eV (1%)"}, "vibrations": "calculated", "log10_prefactor_per_second_at_250_C": 12.6, "notes_on_the_results": {"doubts": ["One of its bonds parts where no saddle was located, so its saddle is that of another stage.", "Its saddle is very loose, or another motion's.", "Bonds other than its own changed too, and the energies include that."]}}, "log10_rate_of_the_fastest_reaction_per_site_per_second": {"r²SCAN+rVV10": [4.1, 4.1, 4.0], "rev-vdW-DF2": [4.1, 4.1, 4.0], "optB88-vdW": [4.1, 4.1, 3.9], "spread": [0.0, 0.0, 0.1]}, "other_reactions": [{"equation": "HfCp₂Cl₂ → Hf(C₅H₅)₂Cl* + Cl*", "doubts": ["Some of these results are doubtful; see the notes after them."], "r²SCAN+rVV10": {"reaction_energy_eV": -2.08}, "notes_on_the_results": {"doubts": ["At 250 °C its product mostly falls back.", "Its reaction energy is that of a lower form of the product, to which no way was calculated."]}}], "notes_on_the_results": {"doubts": ["The bound molecule has a bond far longer than in the gas (Hf–C, by 79%), so it's only loosely called whole. Its binding, and the barriers that count from it, are those of a molecule that has already opened or partly come apart."]}}, "SiO₂": {"cell": "1.45 nm², 101 atoms before the gas, 1×1 k-points and 540 eV", "whole_molecule": {"held_by": "1 hydrogen bond between its Cl and the face's H", "shortest_distances_Å": {"its Cl to the face's H": 2.09}, "bader_charge_of_the_bound_molecule_e": 0.07, "binding_energy_eV": {"r²SCAN+rVV10": -1.31, "rev-vdW-DF2": -1.22, "optB88-vdW": -1.56, "HSE06-D3(BJ)": -1.51, "ωB97M-V": -1.39, "spread": "0.34 eV (26%)"}, "vibrations": "calculated", "desorption": {"log10_prefactor_per_second_at_250_C": 18.4, "log10_rate_constant_per_second": {"r²SCAN+rVV10": [4.0, 6.7, 8.6], "rev-vdW-DF2": [5.1, 7.6, 9.3], "optB88-vdW": [1.0, 4.3, 6.6], "HSE06-D3(BJ)": [1.6, 4.8, 7.0], "ωB97M-V": [3.0, 6.0, 7.9], "spread": [4.1, 3.3, 2.7]}}}, "fastest_reaction_by_r²SCAN+rVV10_at_250_C": {"equation": "O–H* + HfCp₂Cl₂ → O–Hf(C₅H₅)₂Cl* + HCl", "sort": "exchange of its Cl with the face's O–H", "lengths_at_its_top_Å": {"O–H, parting": 1.08, "H–Cl, forming": 1.72, "Hf–O, forming": 2.19}, "barrier_eV": {"r²SCAN+rVV10": 0.87, "rev-vdW-DF2": 0.93, "optB88-vdW": 1.03, "HSE06-D3(BJ)": 1.04, "ωB97M-V": 0.96, "spread": "0.17 eV (20%)"}, "reaction_energy_with_the_by_product_in_the_gas_eV": {"r²SCAN+rVV10": -0.23, "rev-vdW-DF2": -0.16, "optB88-vdW": -0.34, "HSE06-D3(BJ)": -0.26, "ωB97M-V": -0.26, "spread": "0.18 eV (78%)"}, "desorption_barrier_of_the_by_product_eV": {"r²SCAN+rVV10": 0.3, "rev-vdW-DF2": 0.26, "optB88-vdW": 0.33, "HSE06-D3(BJ)": 0.27, "ωB97M-V": 0.26, "spread": "0.07 eV (23%)"}, "vibrations": "calculated", "log10_prefactor_per_second_at_250_C": 11.3, "notes_on_the_results": {"doubts": ["A path with a saddle 0.41 eV lower was passed over, for its poorer product or its other stages."]}}, "log10_rate_of_the_fastest_reaction_per_site_per_second": {"r²SCAN+rVV10": [1.7, 1.1, 0.4], "rev-vdW-DF2": [0.2, -0.4, -0.9], "optB88-vdW": [0.0, 1.7, 1.1], "HSE06-D3(BJ)": [-0.2, 1.2, 0.5], "ωB97M-V": [0.8, 0.9, 0.3], "spread": [1.9, 2.1, 2.0]}, "other_reactions": [{"equation": "O–H* + HfCp₂Cl₂ → O–Hf(C₅H₅)Cl₂* + CpH", "r²SCAN+rVV10": {"reaction_energy_with_the_by_product_in_the_gas_eV": -0.76}, "notes_on_the_results": {"doubts": ["A neighbouring proton served, and at the path's end its group hasn't got the reacting group's own in return."]}}]}}, "comparison": {"about": "These are calculated steps on ideal slabs, and no forecast of whether or where a film grows, even where the methods agree. A rule that we built on such steps called 22 of 50 published cases of selective deposition rightly (44%), where always saying “no selectivity” gets 25. What follows comes from the same states as the rates above. The precursor's uptake is how often an empty site gains it for at least a second. Where the bound molecule stays that long, every collision is assumed to count, less any that a calculated saddle before that state turns back. Otherwise it's the collisions times the chance of its likeliest reaction that leaves its central atom there. It has a range where a product can fall back or carry that atom off, or where the whole molecule, if it ignored its neighbours, would fill most sites but leaves within a second, as the further step that uses that state up takes a second or no time. Where r²SCAN+rVV10 has a by-product leave within that second, its calculated exit is the further step, and gives no range.", "log10_of_the_precursor's_uptake_on_TiSi₂(001)_over_that_on_SiO₂": {"r²SCAN+rVV10": ["0.0 to 2.0", 3.0, 3.6], "rev-vdW-DF2": [3.9, 4.5, 4.9], "optB88-vdW": ["0.0 to 1.1", 2.2, 3.0], "spread": [3.9, 2.3, 1.9]}, "at_250_C": "By r²SCAN+rVV10, on TiSi₂(001) the precursor binds by 2.4 eV and stays, and is assumed to be taken up at every collision, which is an upper limit, as any barrier on its way in is left out. On TiSi₂(001) its bound state already has a bond far longer than in the gas, and so is partly reacted. On SiO₂ the precursor is taken up by reacting (O–H* + HfCp₂Cl₂ → O–Hf(C₅H₅)₂Cl* + HCl), at about 10^1 s⁻¹. On SiO₂ that reaction may have an easier way than the one that is given, so the rate may be too low. Its calculated uptake is at least tenfold faster on TiSi₂(001) by all 3 methods. It's over 1 s⁻¹ on both by r²SCAN+rVV10 and optB88-vdW."}, "run_times": {"about": "Measured hours of all the calculations that this pair draws on, most of which other records share. A card is a GPU.", "programs": ["dft", "dft", "PET-MAD-S 1.6.0", "dft-python", "simple-dftd3 1.7"], "r²SCAN+rVV10": {"core_hours": 562.48, "card_hours": 0.24}, "rev-vdW-DF2": {"core_hours": 42.37}, "optB88-vdW": {"core_hours": 23.45}, "HSE06-D3(BJ)": {"core_hours": 0.11, "card_hours": 0.05}, "ωB97M-V": {"core_hours": 0.3, "card_hours": 0.12}, "searches, and other runs": {"core_hours": 201.34, "card_hours": 0.09}}}